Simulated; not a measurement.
{"material": "amorphous Si₅₃Zr₂₁La₁₄P₁₂ oxide", "nominal_atomic_percent": {"La": 4.68, "O": 66.56, "P": 4.01, "Si": 17.73, "Zr": 7.02}, "how_its_cells_were_made": "The learned potential PET-MAD-S 1.6 cooled 6 melts of about 100 atoms (starting temperature 3800 to 4200 K) at 84 to 92 K/ps, with its pressure corrected to DFT's, to 45% of their starting temperature, and then to 300 K in a few ps. VASP, in r²SCAN+rVV10 without spin, then relaxed each glass's atoms and volume at 0 K. Springs kept the hot anions from pairing. So fast a quench leaves more disorder than a real glass has, and the composition may really crystallise or unmix.", "cell": "Number 2 of 6. One cell's values scatter about the glass's.", "atoms_in_the_cell": {"La": 6, "O": 69, "P": 4, "Si": 18, "Zr": 7}, "structure": {"method": "A learned potential's quench, last relaxed in r²SCAN+rVV10 by our DFT code.", "cubic_cell_side_angstrom": 11.4, "positions_angstrom": {"La": [[2.23, 8.93, 2.02], [7.63, 3.0, 0.76], [6.57, 4.66, 8.91], [3.38, 2.52, 8.57], [3.88, 5.67, 0.75], [9.93, 5.12, 5.32]], "O": [[6.12, 8.65, 10.93], [6.37, 2.43, 4.76], [8.51, 3.68, 10.08], [3.81, 8.04, 7.44], [5.5, 10.28, 1.76], [0.32, 9.02, 0.84], [9.53, 9.35, 2.31], [2.24, 6.45, 2.13], [5.05, 0.14, 10.96], [0.64, 3.95, 0.78], [6.86, 2.95, 7.36], [11.24, 3.81, 9.67], [9.42, 7.99, 0.11], [10.68, 0.12, 3.32], [9.64, 10.6, 0.07], [8.77, 10.29, 4.63], [4.73, 0.95, 7.3], [8.05, 0.46, 9.66], [7.61, 0.78, 6.68], [3.88, 1.28, 4.78], [6.29, 10.17, 8.08], [5.78, 10.85, 5.33], [3.37, 10.36, 6.08], [6.09, 5.42, 11.2], [5.82, 6.26, 3.44], [7.96, 5.54, 1.76], [10.02, 1.72, 10.74], [1.96, 8.26, 5.45], [4.15, 4.76, 8.28], [6.95, 8.06, 1.79], [8.93, 2.64, 5.65], [0.57, 1.85, 2.07], [0.2, 4.06, 3.24], [6.24, 3.87, 2.57], [0.31, 9.59, 7.51], [11.12, 6.11, 10.87], [7.46, 8.04, 5.95], [1.22, 7.03, 8.16], [9.81, 3.15, 1.75], [10.34, 7.9, 9.01], [2.8, 0.97, 10.21], [10.6, 0.53, 6.57], [6.47, 7.24, 8.16], [0.42, 6.43, 4.34], [4.05, 7.18, 10.0], [11.27, 3.1, 6.16], [2.13, 5.06, 10.29], [3.57, 5.9, 4.83], [11.23, 9.1, 4.25], [1.75, 11.16, 2.88], [10.61, 11.23, 9.13], [5.67, 2.48, 9.6], [8.53, 6.27, 10.03], [9.7, 2.44, 8.15], [10.84, 7.48, 6.36], [8.16, 5.83, 7.02], [4.32, 7.95, 1.37], [4.56, 8.24, 4.92], [8.06, 5.07, 4.28], [1.93, 1.78, 7.03], [7.18, 0.85, 0.97], [5.87, 6.15, 6.05], [4.83, 1.44, 1.91], [9.09, 9.93, 7.39], [3.43, 3.98, 2.66], [2.95, 10.4, 0.4], [3.74, 10.14, 9.44], [0.96, 1.49, 4.51], [2.18, 3.76, 5.22]], "P": [[3.53, 11.11, 10.62], [7.07, 6.86, 6.79], [0.7, 0.74, 3.22], [11.27, 3.29, 1.97]], "Si": [[4.45, 0.19, 5.86], [10.1, 2.05, 6.65], [1.39, 2.5, 5.75], [9.52, 0.23, 10.25], [9.92, 7.02, 10.27], [4.96, 6.66, 4.76], [5.69, 0.34, 1.09], [7.03, 5.2, 3.07], [7.34, 2.25, 5.99], [5.68, 8.8, 1.15], [9.99, 10.04, 3.68], [10.47, 10.66, 7.63], [3.42, 8.76, 6.01], [9.86, 2.94, 9.67], [10.17, 9.29, 0.83], [0.6, 4.77, 10.73], [0.02, 8.02, 7.82], [0.44, 7.86, 5.09]], "Zr": [[7.47, 10.14, 6.16], [4.72, 2.58, 3.49], [7.44, 6.82, 0.31], [6.49, 1.0, 8.52], [2.12, 5.16, 3.68], [5.23, 8.8, 9.06], [3.06, 6.35, 8.62]]}}, "density": {"method": "The volume that VASP's r²SCAN+rVV10 gave after the learned potential's quench.", "known_error": "It was 4% from the measured density (root mean square) in 45 oxide glasses and dense films.", "g_per_cm3": 3.59}, "thermal_conductivity": {"method": "Calculated by the harmonic theory of Allen and Feldman, in r²SCAN+rVV10 without spin, by our plane-wave PAW DFT code. That relaxed the cell's atoms again at its volume, to 0.003 eV/Å, and found its force constants by perturbation theory, at 500 eV and Γ. They were interpolated to 4×4×4 wavevectors, with the long-ranged forces of the Born charges. A mode's diffusivity sums its couplings to the others by the heat flux, and we gave that sum's delta function a Gaussian's standard deviation of 1.3 meV, which is four spacings of the lower half of the modes. The modes have Bose–Einstein statistics, and the structure is frozen at every temperature. Anharmonicity, the long free paths of sound waves, any electrons' heat and a film's interfaces are left out.", "known_error": "It usually reads low, and it failed its check on films. For about 55 bulk oxide glasses at room temperature, it gave a median 0.8 of the measured value, and 0.65 to 1.1 for eight in ten. About a quarter of those were measured as diffusivities, which we multiplied by our own heat capacities. For 19 oxide and nitride films the median was 0.8 too, but that range was 0.5 to 1.6, and it predicted the changes between one laboratory's films no better than assuming none. In–Zn and In–Ga–Zn oxides read 0.45 to 0.75, and no oxide of Hf or Zr could be checked. Other temperatures are nearly unchecked, and the cold values can be much lower still, as Si₃N₄'s was at 100 K.", "at_300_k_w_per_m_k": 0.659, "along_x_y_and_z_at_300_k_w_per_m_k": [0.567, 0.762, 0.649], "by_temperature_w_per_m_k": {"100 K": 0.361, "150 K": 0.479, "200 K": 0.559, "250 K": 0.616, "300 K": 0.659, "400 K": 0.719, "500 K": 0.757, "600 K": 0.782}}, "dielectric_response": {"method": "Perturbation theory in r²SCAN+rVV10 by our DFT code, on a shifted 2×2×2 mesh, with the ions' part from the harmonic modes at Γ. One soft mode can dominate that part in a cell.", "known_error": "These weren't themselves checked against measurements. In 356 oxide cells both constants were a median 2% above those of a method in VASP, whose static constant erred by about 25% against measured oxides. That one was 1.6 to 1.8 times too high for five of nine films with much La or Zr, and only 0.4 to 0.6 of the four highest measured constants, those of Nb₂O₅, SrTa₂O₆, LaLuO₃ and a bismuth borate.", "electronic_dielectric_constant": 2.9, "static_dielectric_constant": 9.06, "mean_born_charges_e": {"La": 3.98, "O": -1.93, "P": 3.81, "Si": 3.44, "Zr": 4.62}}, "run_times": ["r²SCAN+rVV10 relaxation, perturbation theory with a field and Allen–Feldman sums in our DFT code (104 atoms): 657 s on 16 vCPUs (AMD EPYC)."]}